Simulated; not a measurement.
{"formula": "Pr3NbO4Cl6", "space_group": "P6_3/m", "property": "large polarons", "method": {"name": "r²SCAN, by Fröhlich's model and Feynman's solution of it, from the band masses, the Born charges and the vibrations at Γ", "program": "our DFT code", "known_error": "In our tests on six simple semiconductors and halides, the electrons' coupling lay within 20% of the value that follows from measurements in five (listed by Devreese, arXiv:cond-mat/0004497) and was half of it in CuCl (whose measured phonon we took from memory), and holes, edges of d or f bands and compounds of Pb, Bi or Po weren't tested; none of those tests used our PAW files with 4f in the core."}, "notes": ["With 4f held in the core, the band edges are those of the other electrons, and the real crystal may have a 4f level between them.", "Masses are in electron masses, at the polar phonons' energy from each band edge, and α is the Fröhlich coupling. The model leaves out short-range forces, which can trap a carrier whatever its α.", "The remaining notes are on the crystal's structure and ground state.", "Pr is calculated as trivalent, with its 4f electrons held in the core, so their moment and levels are left out. Its PAW file is pslibrary's, regenerated with an added f projector that was set by agreement with VASP.", "Pr's filled 4f level can really lie above the anions' bands, and narrow the gap greatly.", "The gap in r²SCAN is usually too narrow, unless a real 4f level lies inside it."], "caution": "Some of these results are doubtful; see the notes after them.", "values": {"electron_frohlich_coupling": null, "electron_polaron_binding_meV": null, "electron_polaron_mass_m_e": null, "hole_frohlich_coupling": null, "hole_polaron_binding_meV": null, "hole_polaron_mass_m_e": null, "mean_longitudinal_polar_phonon_meV": null}, "structure": {"cell": {"a": 12.829, "c": 3.978}, "sites": [["Pr", "6h", 0.3966, 0.115, 0.25], ["Nb", "2c", "1/3", "2/3", 0.25], ["O", "2d", "2/3", "1/3", 0.25], ["O", "6h", 0.2012, 0.6925, 0.25], ["Cl", "6h", 0.1018, 0.2479, 0.25], ["Cl", "6h", 0.4445, 0.3734, 0.25]], "relaxed_in": "r²SCAN", "starting_structure": "a calculated one from the Materials Project"}, "ground_state": {"method": "r²SCAN", "program": "our DFT code", "energy_above_hull_meV_per_atom": 9, "magnetic_order_without_4f_moments": "none"}, "notes_on_the_results": {"notes": ["A vibration at Γ is imaginary, at 108i cm⁻¹, so the crystal would distort. That vibration's kinetic energy is 86% Nb.", "ε∞ is 3.98. What follows is for the undistorted crystal, and leaves out any vibration that stays imaginary with the long wave's own field. By the others, 1/ε∞ − 1/ε₀, as a mean over directions, is 0.348, which is over 1/ε∞, as it can be only in an unstable crystal. The longitudinal polar modes that screen most lie between 1 and 70 meV. One mean stands for them only roughly. Of all this, only ε∞ counts as a value.", "Electrons, at K: the conductivity mass is 1.3, and α uses ⟨√m⟩² = 1.8. Summed over the polar modes, α is 14.96, and with a mean phonon of 15 meV the length √(ħ/2mω) is 11.9 Å. The polaron is bound by 399 meV, and its mass is 21000. With the band's anisotropy, the coupling is taken to add to the polaron's mass as α = 30.22 would in a round band. By direction and band, the masses run from about 0.55 to 5.0 or more, so one mass stands for them only roughly. The polaron's binding and mass are unsure, since so strongly coupled a carrier may well trap itself and hop, which a large polaron's model doesn't describe. None of these numbers for the electrons counts as a value, since the crystal would distort.", "Holes, at M: the conductivity mass is 2.1, and α uses ⟨√m⟩² = 2.1. Summed over the polar modes, α is 23.81, and with a mean phonon of 11 meV the length √(ħ/2mω) is 12.6 Å. The polaron is bound by 716 meV, and its mass is 9300. The polaron's binding and mass are unsure, since so strongly coupled a carrier may well trap itself and hop, which a large polaron's model doesn't describe. None of these numbers for the holes counts as a value, since the crystal would distort."]}, "run_times": {"this_property": ["Our DFT code, r²SCAN DFPT Γ-point phonons, permittivity and Born charges with their ground state (28 atoms, 24 k-points, 128-point k-mesh for the field's response in a reduced basis): 26 min on 16 vCPUs (Intel Xeon).", "Our DFT code, r²SCAN single point with band energies, 2 runs (28 atoms, 24 k-points): 27 s (bands at 91 k-points) and 28 s (bands at 70 k-points) on 16 vCPUs.", "Together these used 7.2 vCPU-hours."]}}